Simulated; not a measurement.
{"formula": "BaZn(SeO3)2", "space_group": "P2_1/c", "property": "infrared spectrum", "method": {"name": "r²SCAN, from the harmonic vibrations at Γ and the Born charges", "program": "dft", "known_error": "In our tests of r²SCAN on 200 measured infrared and Raman lines of 41 crystals, half of the frequencies were within 1.6% and nine in ten within 7%, soft ones worst, but no intensity was compared with a measurement."}, "notes": ["By symmetry, the optical modes are 30Ag + 30Bg, seen in Raman spectra alone; and 29Au + 28Bu, seen in infrared spectra alone.", "Only a few kinds of bond are examined in naming a mode's motion, so it may also stretch others.", "The lines are at their harmonic, transverse frequencies. Stability away from Γ wasn't calculated. Intensities are areas, averaged over directions and for a mole of the formula as it's written. A relative one has the largest as 100, and is null where symmetry forbids the line. Brackets give the direction of the field that is absorbed. Only the main shares of the kinetic energy are given.", "The remaining notes are on the crystal's structure and ground state.", "The gap in r²SCAN is typically 20 to 30% too narrow, by our tests."], "caution": "The crystal's structure or ground state is in some doubt; see the notes after the results.", "values": {"infrared_active_lines": 57, "strongest_line_cm-1": 672, "its_intensity_km_per_mol": 1063, "total_intensity_km_per_mol": 4469, "highest_polar_longitudinal_frequency_cm-1": 864, "lines": [{"frequency_cm-1": 24, "symmetry": "Ag", "relative_intensity": null, "raman_active": true, "kinetic_energy": "Ba 33%, Se 30%, O 20%"}, {"frequency_cm-1": 34, "symmetry": "Ag", "relative_intensity": null, "raman_active": true, "kinetic_energy": "Ba 42%, Se 28%, O 20%"}, {"frequency_cm-1": 44, "symmetry": "Au (∥ b)", "relative_intensity": 0, "raman_active": false, "kinetic_energy": "Se 37%, O 30%, Zn 24%", "motion": "shifts SeO₃ groups"}, {"frequency_cm-1": 46, "symmetry": "Bg", "relative_intensity": null, "raman_active": true, "kinetic_energy": "Se 37%, Ba 25%, O 22%"}, {"frequency_cm-1": 51, "symmetry": "Bg", "relative_intensity": null, "raman_active": true, "kinetic_energy": "Zn 36%, O 36%, Se 22%"}, {"frequency_cm-1": 52, "symmetry": "Au (∥ b)", "relative_intensity": 0, "raman_active": false, "kinetic_energy": "Se 48%, Zn 25%, O 24%", "motion": "shifts SeO₃ groups"}, {"frequency_cm-1": 59, "symmetry": "Bu (⊥ b)", "relative_intensity": 3, "raman_active": false, "kinetic_energy": "Ba 48%, O 22%, Zn 19%"}, {"frequency_cm-1": 64, "symmetry": "Bg", "relative_intensity": null, "raman_active": true, "kinetic_energy": "Ba 64%, Se 23%"}, {"frequency_cm-1": 66, "symmetry": "Ag", "relative_intensity": null, "raman_active": true, "kinetic_energy": "Ba 33%, O 27%, Se 25%"}, {"frequency_cm-1": 66, "symmetry": "Au (∥ b)", "relative_intensity": 0, "raman_active": false, "kinetic_energy": "Ba 53%, Se 20%, O 16%"}, {"frequency_cm-1": 72, "symmetry": "Ag", "relative_intensity": null, "raman_active": true, "kinetic_energy": "Ba 46%, Zn 26%, O 23%"}, {"frequency_cm-1": 74, "symmetry": "Ag", "relative_intensity": null, "raman_active": true, "kinetic_energy": "Se 45%, O 34%", "motion": "shifts SeO₃ groups"}, {"frequency_cm-1": 74, "symmetry": "Bg", "relative_intensity": null, "raman_active": true, "kinetic_energy": "Se 40%, Ba 29%, O 23%", "motion": "shifts SeO₃ groups"}, {"frequency_cm-1": 76, "symmetry": "Bu (⊥ b)", "relative_intensity": 0, "raman_active": false, "kinetic_energy": "Se 32%, Ba 26%, Zn 25%"}, {"frequency_cm-1": 77, "symmetry": "Au (∥ b)", "relative_intensity": 0, "raman_active": false, "kinetic_energy": "O 43%, Ba 30%, Se 24%"}, {"frequency_cm-1": 78, "symmetry": "Bu (⊥ b)", "relative_intensity": 3, "raman_active": false, "kinetic_energy": "O 37%, Se 37%, Ba 17%"}, {"frequency_cm-1": 80, "symmetry": "Bg", "relative_intensity": null, "raman_active": true, "kinetic_energy": "Se 43%, O 32%, Ba 16%"}, {"frequency_cm-1": 86, "symmetry": "Bu (⊥ b)", "relative_intensity": 7, "raman_active": false, "kinetic_energy": "O 37%, Ba 36%, Se 23%"}, {"frequency_cm-1": 88, "symmetry": "Ag", "relative_intensity": null, "raman_active": true, "kinetic_energy": "Se 36%, Ba 32%, O 28%"}, {"frequency_cm-1": 90, "symmetry": "Bg", "relative_intensity": null, "raman_active": true, "kinetic_energy": "O 34%, Zn 32%, Ba 18%"}, {"frequency_cm-1": 91, "symmetry": "Bu (⊥ b)", "relative_intensity": 0, "raman_active": false, "kinetic_energy": "Ba 31%, O 30%, Se 23%"}, {"frequency_cm-1": 91, "symmetry": "Au (∥ b)", "relative_intensity": 0, "raman_active": false, "kinetic_energy": "Ba 45%, O 24%, Se 19%"}, {"frequency_cm-1": 96, "symmetry": "Ag", "relative_intensity": null, "raman_active": true, "kinetic_energy": "Ba 39%, O 34%, Zn 18%"}, {"frequency_cm-1": 101, "symmetry": "Au (∥ b)", "relative_intensity": 0, "raman_active": false, "kinetic_energy": "Se 41%, O 39%, Zn 16%"}, {"frequency_cm-1": 101, "symmetry": "Bu (⊥ b)", "relative_intensity": 1, "raman_active": false, "kinetic_energy": "Se 38%, O 30%, Ba 24%"}, {"frequency_cm-1": 101, "symmetry": "Bg", "relative_intensity": null, "raman_active": true, "kinetic_energy": "O 48%, Se 34%", "motion": "shifts SeO₃ groups"}, {"frequency_cm-1": 106, "symmetry": "Ag", "relative_intensity": null, "raman_active": true, "kinetic_energy": "O 42%, Se 36%, Ba 20%", "motion": "shifts SeO₃ groups"}, {"frequency_cm-1": 107, "symmetry": "Au (∥ b)", "relative_intensity": 0, "raman_active": false, "kinetic_energy": "O 47%, Se 19%, Zn 19%"}, {"frequency_cm-1": 108, "symmetry": "Bg", "relative_intensity": null, "raman_active": true, "kinetic_energy": "Se 35%, Ba 34%, O 30%"}, {"frequency_cm-1": 111, "symmetry": "Bu (⊥ b)", "relative_intensity": 1, "raman_active": false, "kinetic_energy": "O 49%, Se 35%"}, {"frequency_cm-1": 121, "symmetry": "Ag", "relative_intensity": null, "raman_active": true, "kinetic_energy": "O 46%, Se 30%, Zn 15%"}, {"frequency_cm-1": 121, "symmetry": "Au (∥ b)", "relative_intensity": 0, "raman_active": false, "kinetic_energy": "O 31%, Se 30%, Ba 25%"}, {"frequency_cm-1": 123, "symmetry": "Ag", "relative_intensity": null, "raman_active": true, "kinetic_energy": "Se 43%, O 36%"}, {"frequency_cm-1": 123, "symmetry": "Bu (⊥ b)", "relative_intensity": 4, "raman_active": false, "kinetic_energy": "O 41%, Se 32%"}, {"frequency_cm-1": 124, "symmetry": "Bg", "relative_intensity": null, "raman_active": true, "kinetic_energy": "O 48%, Se 27%, Ba 20%"}, {"frequency_cm-1": 127, "symmetry": "Au (∥ b)", "relative_intensity": 2, "raman_active": false, "kinetic_energy": "O 80%", "motion": "turns SeO₃ groups"}, {"frequency_cm-1": 134, "symmetry": "Ag", "relative_intensity": null, "raman_active": true, "kinetic_energy": "Se 55%, O 32%", "motion": "shifts SeO₃ groups"}, {"frequency_cm-1": 134, "symmetry": "Bu (⊥ b)", "relative_intensity": 0, "raman_active": false, "kinetic_energy": "O 64%, Ba 18%", "motion": "turns SeO₃ groups"}, {"frequency_cm-1": 135, "symmetry": "Au (∥ b)", "relative_intensity": 7, "raman_active": false, "kinetic_energy": "Ba 51%, Se 26%, O 22%"}, {"frequency_cm-1": 138, "symmetry": "Bg", "relative_intensity": null, "raman_active": true, "kinetic_energy": "O 67%", "motion": "turns SeO₃ groups"}, {"frequency_cm-1": 139, "symmetry": "Bu (⊥ b)", "relative_intensity": 3, "raman_active": false, "kinetic_energy": "O 48%, Se 32%"}, {"frequency_cm-1": 143, "symmetry": "Ag", "relative_intensity": null, "raman_active": true, "kinetic_energy": "O 63%, Se 18%", "motion": "turns SeO₃ groups"}, {"frequency_cm-1": 147, "symmetry": "Bg", "relative_intensity": null, "raman_active": true, "kinetic_energy": "Se 46%, O 25%, Ba 19%"}, {"frequency_cm-1": 148, "symmetry": "Au (∥ b)", "relative_intensity": 0, "raman_active": false, "kinetic_energy": "Se 48%, O 33%"}, {"frequency_cm-1": 150, "symmetry": "Bu (⊥ b)", "relative_intensity": 4, "raman_active": false, "kinetic_energy": "O 33%, Se 31%, Zn 31%"}, {"frequency_cm-1": 151, "symmetry": "Bg", "relative_intensity": null, "raman_active": true, "kinetic_energy": "O 33%, Se 33%, Zn 19%"}, {"frequency_cm-1": 155, "symmetry": "Ag", "relative_intensity": null, "raman_active": true, "kinetic_energy": "O 54%, Se 28%"}, {"frequency_cm-1": 159, "symmetry": "Au (∥ b)", "relative_intensity": 0, "raman_active": false, "kinetic_energy": "Se 29%, O 28%, Zn 23%"}, {"frequency_cm-1": 165, "symmetry": "Bg", "relative_intensity": null, "raman_active": true, "kinetic_energy": "O 63%, Se 20%", "motion": "turns SeO₃ groups"}, {"frequency_cm-1": 167, "symmetry": "Bu (⊥ b)", "relative_intensity": 3, "raman_active": false, "kinetic_energy": "O 61%, Zn 21%, Se 16%", "motion": "turns SeO₃ groups"}, {"frequency_cm-1": 168, "symmetry": "Au (∥ b)", "relative_intensity": 0, "raman_active": false, "kinetic_energy": "O 69%, Zn 18%", "motion": "turns SeO₃ groups"}, {"frequency_cm-1": 171, "symmetry": "Ag", "relative_intensity": null, "raman_active": true, "kinetic_energy": "O 45%, Zn 43%"}, {"frequency_cm-1": 180, "symmetry": "Bg", "relative_intensity": null, "raman_active": true, "kinetic_energy": "Zn 29%, O 27%, Ba 25%"}, {"frequency_cm-1": 232, "symmetry": "Au (∥ b)", "relative_intensity": 0, "raman_active": false, "kinetic_energy": "O 84%", "motion": "turns SeO₃ groups"}, {"frequency_cm-1": 233, "symmetry": "Bg", "relative_intensity": null, "raman_active": true, "kinetic_energy": "O 75%"}, {"frequency_cm-1": 238, "symmetry": "Bu (⊥ b)", "relative_intensity": 9, "raman_active": false, "kinetic_energy": "O 84%", "motion": "turns SeO₃ groups"}, {"frequency_cm-1": 241, "symmetry": "Ag", "relative_intensity": null, "raman_active": true, "kinetic_energy": "O 82%", "motion": "turns SeO₃ groups"}, {"frequency_cm-1": 245, "symmetry": "Bg", "relative_intensity": null, "raman_active": true, "kinetic_energy": "O 81%"}, {"frequency_cm-1": 246, "symmetry": "Ag", "relative_intensity": null, "raman_active": true, "kinetic_energy": "O 74%, Zn 21%"}, {"frequency_cm-1": 247, "symmetry": "Au (∥ b)", "relative_intensity": 3, "raman_active": false, "kinetic_energy": "O 68%, Zn 27%"}, {"frequency_cm-1": 253, "symmetry": "Bu (⊥ b)", "relative_intensity": 10, "raman_active": false, "kinetic_energy": "O 62%, Zn 29%"}, {"frequency_cm-1": 269, "symmetry": "Ag", "relative_intensity": null, "raman_active": true, "kinetic_energy": "O 52%, Zn 33%"}, {"frequency_cm-1": 269, "symmetry": "Au (∥ b)", "relative_intensity": 0, "raman_active": false, "kinetic_energy": "O 71%, Zn 19%"}, {"frequency_cm-1": 269, "symmetry": "Bg", "relative_intensity": null, "raman_active": true, "kinetic_energy": "O 52%, Zn 32%, Se 15%"}, {"frequency_cm-1": 276, "symmetry": "Bu (⊥ b)", "relative_intensity": 11, "raman_active": false, "kinetic_energy": "O 74%, Zn 17%"}, {"frequency_cm-1": 279, "symmetry": "Bu (⊥ b)", "relative_intensity": 2, "raman_active": false, "kinetic_energy": "O 59%, Zn 26%, Se 15%"}, {"frequency_cm-1": 279, "symmetry": "Bg", "relative_intensity": null, "raman_active": true, "kinetic_energy": "O 78%, Zn 17%"}, {"frequency_cm-1": 279, "symmetry": "Au (∥ b)", "relative_intensity": 0, "raman_active": false, "kinetic_energy": "O 58%, Zn 26%, Se 15%"}, {"frequency_cm-1": 283, "symmetry": "Ag", "relative_intensity": null, "raman_active": true, "kinetic_energy": "O 79%, Zn 15%", "motion": "turns SeO₃ groups"}, {"frequency_cm-1": 355, "symmetry": "Au (∥ b)", "relative_intensity": 3, "raman_active": false, "kinetic_energy": "O 79%, Se 19%", "motion": "bends SeO₃ groups"}, {"frequency_cm-1": 355, "symmetry": "Bu (⊥ b)", "relative_intensity": 3, "raman_active": false, "kinetic_energy": "O 90%", "motion": "bends SeO₃ groups"}, {"frequency_cm-1": 356, "symmetry": "Ag", "relative_intensity": null, "raman_active": true, "kinetic_energy": "O 90%", "motion": "bends SeO₃ groups"}, {"frequency_cm-1": 360, "symmetry": "Bu (⊥ b)", "relative_intensity": 3, "raman_active": false, "kinetic_energy": "O 80%, Se 18%", "motion": "bends SeO₃ groups"}, {"frequency_cm-1": 360, "symmetry": "Bg", "relative_intensity": null, "raman_active": true, "kinetic_energy": "O 81%, Se 16%", "motion": "bends SeO₃ groups"}, {"frequency_cm-1": 364, "symmetry": "Ag", "relative_intensity": null, "raman_active": true, "kinetic_energy": "O 76%, Se 19%", "motion": "bends SeO₃ groups"}, {"frequency_cm-1": 373, "symmetry": "Au (∥ b)", "relative_intensity": 0, "raman_active": false, "kinetic_energy": "O 90%", "motion": "bends SeO₃ groups"}, {"frequency_cm-1": 378, "symmetry": "Bg", "relative_intensity": null, "raman_active": true, "kinetic_energy": "O 86%", "motion": "bends SeO₃ groups"}, {"frequency_cm-1": 414, "symmetry": "Bu (⊥ b)", "relative_intensity": 3, "raman_active": false, "kinetic_energy": "O 82%", "motion": "bends SeO₃ groups"}, {"frequency_cm-1": 415, "symmetry": "Ag", "relative_intensity": null, "raman_active": true, "kinetic_energy": "O 81%", "motion": "bends SeO₃ groups"}, {"frequency_cm-1": 419, "symmetry": "Bg", "relative_intensity": null, "raman_active": true, "kinetic_energy": "O 82%", "motion": "bends SeO₃ groups"}, {"frequency_cm-1": 419, "symmetry": "Au (∥ b)", "relative_intensity": 0, "raman_active": false, "kinetic_energy": "O 84%", "motion": "bends SeO₃ groups"}, {"frequency_cm-1": 457, "symmetry": "Au (∥ b)", "relative_intensity": 10, "raman_active": false, "kinetic_energy": "O 88%", "motion": "bends SeO₃ groups"}, {"frequency_cm-1": 457, "symmetry": "Ag", "relative_intensity": null, "raman_active": true, "kinetic_energy": "O 94%", "motion": "bends SeO₃ groups"}, {"frequency_cm-1": 459, "symmetry": "Bg", "relative_intensity": null, "raman_active": true, "kinetic_energy": "O 95%", "motion": "bends SeO₃ groups"}, {"frequency_cm-1": 461, "symmetry": "Bu (⊥ b)", "relative_intensity": 10, "raman_active": false, "kinetic_energy": "O 90%", "motion": "bends SeO₃ groups"}, {"frequency_cm-1": 488, "symmetry": "Au (∥ b)", "relative_intensity": 15, "raman_active": false, "kinetic_energy": "O 77%, Se 20%", "motion": "bends SeO₃ groups"}, {"frequency_cm-1": 490, "symmetry": "Bu (⊥ b)", "relative_intensity": 16, "raman_active": false, "kinetic_energy": "O 80%, Se 19%", "motion": "bends SeO₃ groups"}, {"frequency_cm-1": 495, "symmetry": "Ag", "relative_intensity": null, "raman_active": true, "kinetic_energy": "O 74%, Se 19%", "motion": "bends SeO₃ groups"}, {"frequency_cm-1": 495, "symmetry": "Au (∥ b)", "relative_intensity": 3, "raman_active": false, "kinetic_energy": "O 78%, Se 17%", "motion": "bends SeO₃ groups"}, {"frequency_cm-1": 500, "symmetry": "Bg", "relative_intensity": null, "raman_active": true, "kinetic_energy": "O 77%", "motion": "bends SeO₃ groups"}, {"frequency_cm-1": 501, "symmetry": "Ag", "relative_intensity": null, "raman_active": true, "kinetic_energy": "O 81%", "motion": "bends SeO₃ groups"}, {"frequency_cm-1": 504, "symmetry": "Bg", "relative_intensity": null, "raman_active": true, "kinetic_energy": "O 79%, Se 19%", "motion": "bends SeO₃ groups"}, {"frequency_cm-1": 508, "symmetry": "Bu (⊥ b)", "relative_intensity": 7, "raman_active": false, "kinetic_energy": "O 73%, Se 17%", "motion": "bends SeO₃ groups"}, {"frequency_cm-1": 669, "symmetry": "Au (∥ b)", "relative_intensity": 2, "raman_active": false, "kinetic_energy": "O 84%, Se 16%", "motion": "stretches Se–O antisymmetrically"}, {"frequency_cm-1": 670, "symmetry": "Bg", "relative_intensity": null, "raman_active": true, "kinetic_energy": "O 84%, Se 16%", "motion": "stretches Se–O antisymmetrically"}, {"frequency_cm-1": 671, "symmetry": "Ag", "relative_intensity": null, "raman_active": true, "kinetic_energy": "O 84%, Se 16%", "motion": "stretches Se–O antisymmetrically"}, {"frequency_cm-1": 672, "symmetry": "Bu (⊥ b)", "relative_intensity": 100, "raman_active": false, "kinetic_energy": "O 84%, Se 16%", "motion": "stretches Se–O antisymmetrically"}, {"frequency_cm-1": 706, "symmetry": "Ag", "relative_intensity": null, "raman_active": true, "kinetic_energy": "O 84%, Se 16%", "motion": "stretches Se–O antisymmetrically"}, {"frequency_cm-1": 707, "symmetry": "Bg", "relative_intensity": null, "raman_active": true, "kinetic_energy": "O 84%, Se 16%", "motion": "stretches Se–O antisymmetrically"}, {"frequency_cm-1": 721, "symmetry": "Au (∥ b)", "relative_intensity": 15, "raman_active": false, "kinetic_energy": "O 84%, Se 15%", "motion": "stretches Se–O antisymmetrically"}, {"frequency_cm-1": 723, "symmetry": "Bu (⊥ b)", "relative_intensity": 57, "raman_active": false, "kinetic_energy": "O 84%, Se 16%", "motion": "stretches Se–O antisymmetrically"}, {"frequency_cm-1": 739, "symmetry": "Ag", "relative_intensity": null, "raman_active": true, "kinetic_energy": "O 85%", "motion": "stretches Se–O antisymmetrically"}, {"frequency_cm-1": 750, "symmetry": "Bg", "relative_intensity": null, "raman_active": true, "kinetic_energy": "O 86%", "motion": "stretches Se–O"}, {"frequency_cm-1": 753, "symmetry": "Au (∥ b)", "relative_intensity": 20, "raman_active": false, "kinetic_energy": "O 85%", "motion": "stretches Se–O"}, {"frequency_cm-1": 764, "symmetry": "Bu (⊥ b)", "relative_intensity": 38, "raman_active": false, "kinetic_energy": "O 87%", "motion": "stretches Se–O antisymmetrically"}, {"frequency_cm-1": 774, "symmetry": "Bu (⊥ b)", "relative_intensity": 0, "raman_active": false, "kinetic_energy": "O 87%", "motion": "stretches Se–O"}, {"frequency_cm-1": 788, "symmetry": "Au (∥ b)", "relative_intensity": 1, "raman_active": false, "kinetic_energy": "O 87%", "motion": "stretches Se–O"}, {"frequency_cm-1": 793, "symmetry": "Ag", "relative_intensity": null, "raman_active": true, "kinetic_energy": "O 85%", "motion": "stretches Se–O"}, {"frequency_cm-1": 806, "symmetry": "Bg", "relative_intensity": null, "raman_active": true, "kinetic_energy": "O 87%", "motion": "stretches Se–O"}, {"frequency_cm-1": 837, "symmetry": "Bg", "relative_intensity": null, "raman_active": true, "kinetic_energy": "O 87%", "motion": "stretches Se–O"}, {"frequency_cm-1": 838, "symmetry": "Au (∥ b)", "relative_intensity": 27, "raman_active": false, "kinetic_energy": "O 87%", "motion": "stretches Se–O"}, {"frequency_cm-1": 838, "symmetry": "Ag", "relative_intensity": null, "raman_active": true, "kinetic_energy": "O 88%", "motion": "stretches Se–O"}, {"frequency_cm-1": 842, "symmetry": "Au (∥ b)", "relative_intensity": 1, "raman_active": false, "kinetic_energy": "O 87%", "motion": "stretches Se–O"}, {"frequency_cm-1": 843, "symmetry": "Bu (⊥ b)", "relative_intensity": 2, "raman_active": false, "kinetic_energy": "O 88%", "motion": "stretches Se–O"}, {"frequency_cm-1": 857, "symmetry": "Ag", "relative_intensity": null, "raman_active": true, "kinetic_energy": "O 86%", "motion": "stretches Se–O"}, {"frequency_cm-1": 858, "symmetry": "Bu (⊥ b)", "relative_intensity": 3, "raman_active": false, "kinetic_energy": "O 85%", "motion": "stretches Se–O"}, {"frequency_cm-1": 862, "symmetry": "Bg", "relative_intensity": null, "raman_active": true, "kinetic_energy": "O 85%", "motion": "stretches Se–O"}]}, "structure": {"cell": {"a": 5.552, "b": 16.6, "c": 8.53, "beta": 123.26}, "sites": [["Ba", "4e", 0.0237, 0.2186, 0.1482], ["Zn", "4e", 0.2616, 0.0806, 0.9044], ["Se", "4e", 0.2852, 0.5661, 0.1701], ["Se", "4e", 0.4508, 0.6326, 0.8362], ["O", "4e", 0.0849, 0.6491, 0.6904], ["O", "4e", 0.1079, 0.6533, 0.1036], ["O", "4e", 0.191, 0.5298, 0.3184], ["O", "4e", 0.3667, 0.0928, 0.1638], ["O", "4e", 0.4548, 0.2179, 0.5408], ["O", "4e", 0.4563, 0.1521, 0.8225]], "relaxed_in": "r²SCAN", "starting_structure": "a calculated one from the Materials Project"}, "ground_state": {"method": "r²SCAN", "program": "dft", "energy_above_hull_meV_per_atom": 0, "magnetic_order": "none"}, "notes_on_the_results": {"notes": ["The Born charges, as means over directions and each element's atoms, are 2.76 for Ba, 2.27 for Zn, 2.37 for Se and −1.63 for O. A line's dipole needn't follow from the mean Born charges, since their principal values run from 1.38 to 3.22 for Se and from −3.05 to −0.89 for O.", "The remaining notes are on the crystal's structure and ground state.", "Learned potentials relaxed some other structures of this formula and put them higher, and DFT didn't calculate them, so one may still be lower."]}, "run_times": {"this_property": ["r²SCAN DFPT Γ-point phonons, permittivity and Born charges with their ground state (40 atoms, 16 k-points, further k-points of its own for the field's response): 3.1 min on 16 vCPUs (AMD EPYC)."]}}